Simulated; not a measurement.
{"formula": "Ba2SrB2S6", "space_group": "C2/m", "property": "electric field gradients and quadrupole couplings", "method": {"name": "r²SCAN+rVV10", "program": "dft", "known_error": "In our tests on 74 crystals, 83 quadrupole couplings of various elements lay typically 10% from the measured ones, and within 25% four times in five, though small ones can be far off."}, "notes": ["The gradients are for atoms at rest. Vzz is the tensor's principal value of largest size. A coupling is the size of eQVzz/h, for the isotope's tabulated quadrupole moment Q (Stone, IAEA, INDC(NDS)-0833, 2021). A site's number counts its element's sites in the structure's order.", "The remaining notes are on the crystal's structure and ground state.", "The gap in r²SCAN+rVV10 is typically 20 to 30% too narrow, by our tests."], "caution": "Some of these results are doubtful; see the notes after them.", "structure": {"cell": {"a": 11.586, "b": 6.607, "c": 8.143, "beta": 118.77}, "sites": [["Ba", "4i", 0.2062, 0, 0.703], ["Sr", "2a", 0, 0, 0], ["B", "4i", 0.4599, 0, 0.2601], ["S", "4i", 0.2818, 0, 0.1521], ["S", "8j", 0.0513, 0.2636, 0.3135]], "relaxed_in": "r²SCAN+rVV10", "starting_structure": "a calculated one from the Alexandria database"}, "values": {"sites": {"Ba": {"Vzz_1e21_V_per_m2": 5.11, "asymmetry": 0.02, "isotope": "137Ba", "quadrupole_coupling_size_MHz": 29.2, "highest_NQR_line_MHz": 14.6}, "Sr": {"Vzz_1e21_V_per_m2": -5.5, "asymmetry": 0.49, "isotope": "87Sr", "quadrupole_coupling_size_MHz": 40.5, "highest_NQR_line_MHz": 6.62}, "B": {"Vzz_1e21_V_per_m2": 2.49, "asymmetry": 0.04, "Vzz_axis": "along c", "isotope": "11B", "quadrupole_coupling_size_MHz": 2.44, "highest_NQR_line_MHz": 1.22}, "S1": {"Vzz_1e21_V_per_m2": 7.96, "asymmetry": 0.91, "isotope": "33S", "quadrupole_coupling_size_MHz": 13.4, "highest_NQR_line_MHz": 7.55}, "S2": {"Vzz_1e21_V_per_m2": 8.24, "asymmetry": 0.88, "isotope": "33S", "quadrupole_coupling_size_MHz": 13.8, "highest_NQR_line_MHz": 7.75}}}, "ground_state": {"method": "r²SCAN+rVV10", "program": "dft", "energy_above_hull_meV_per_atom": 43, "magnetic_order": "none"}, "notes_on_the_results": {"notes": ["By Löwdin's projections, B's p orbital along the axis of Vzz holds 0.60 electrons, and the two across it 0.83 each on average. These counts move charge from anions to cations, so they compare only between sites with like neighbours, and to about 0.03 electron. In our tests such counts followed large changes of a gradient, but not always those of about 10%.", "Where the asymmetry is near 1, Vzz's sign and axis say little."]}, "run_times": {"this_property": ["r²SCAN+rVV10 single point with electric field gradients (11 atoms, 144 k-points): 12 s on 16 vCPUs (AMD EPYC).", "r²SCAN+rVV10 single point (11 atoms, 144 k-points): 10 s on 16 vCPUs (AMD EPYC).", "Together these used 5.9 vCPU-minutes."]}}